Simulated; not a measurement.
{"material": "P-3m1 PtSe₂(0001) on R-3m Bi₂Te₃(0001)", "family": "metals on semiconductors and insulators", "design": {"substrate": "Bi2Te3", "film": "PtSe2", "fit": 1}, "method": "One abrupt interface between two stoichiometric slabs in vacuum, at 0 K, with the film strained to the substrate. Indices are on the axes of each space group's standard setting. Each crystal was relaxed beforehand in r²SCAN+rVV10 in VASP. The learned potential PET-MAD ranked its faces and endings, and with D3 chose the arrangement, and but for magnetic metals and some other magnets set the film's thinning and inner displacements and each slab's far face, which DFT holds as they are. r²SCAN+rVV10 in our DFT code (PAW, 480 eV, dipole correction) relaxed up to 6 Å on each side of the interface, and the same atoms of each slab alone, for up to three pairs of endings. The values are those of the pair with the highest work of separation less the cost of its two cuts, which is the potential's less what the bare slabs gain in DFT. Band edges are those of the unstrained bulk crystals in HSE06, plus any spin–orbit shift, lined up by the atoms' potentials in each slab's middle, and followed to the interface along any field there. The spin–orbit shifts of Bi₂Te₃ are HSE06's own, on that build. They're how far the whole zone's edges move, against the mean potential, when the coupling is turned on.", "check_against_measurements": {"summary": "The barriers were compared with published measurements on 249 pairs, whatever face was measured and with a pair's two barriers related by its measured gap, and were 0.45 eV off for electrons and 0.53 for holes (root mean square), with the largest misses on wide gaps. Their differences between two substrates under one metal beat predicting none, though for electrons only narrowly without the gaps of over 5 eV, but those between two metals on one substrate didn't: they were 0.44 eV off against 0.38, though 70% of those measured at 0.2 eV or more had the right sign. The works were compared with those of 62 pairs, mostly from liquid drops on ceramics or glass and then raised by 28% (the median by which the solid metals' calculated surface energies exceed their liquids' measured surface tensions), and were 0.76 J/m² too high on average, most of all on nitrides, SiC and diamond, and their differences were worse than predicting none (1.04 against 0.54 J/m²). The dipole is unchecked. Where two metals' barriers were calculated to differ by 0.65 eV or more, the measured difference was typically a third of that, so a ranking of metals is the calculation's, and may not hold in real contacts. The 25 electron barriers that were calculated at 0.6 eV or less, with 1.5 eV or more for holes, were 0.5 eV too low on average. About a fifth of the library was added after this comparison: most of its magnets, ordered alloys and semimetals, every crystal of over 24 atoms, and those with Pr, Nd or a noble gas. Eleven electron barriers with those metals, seven of them Cr's, were then 0.77 eV off, or 0.43 without Cr on BN, which was 2.2 eV too low. Three more were stopped unfinished.", "properties": {"electron barrier": {"bar": "missed, with an error in a change of substrate of 0.63 eV, against a bar of 0.40 and 1.31 for predicting no change", "least_change_taken_as_resolved": "0.65 eV"}, "hole barrier": {"bar": "missed, with an error in a change of substrate of 0.80 eV, against a bar of 0.40 and 1.71 for predicting no change", "least_change_taken_as_resolved": "0.8 eV"}}, "failed": {"a barrier's change between two metals on one substrate": "an error of 0.44 eV, against a bar of 0.40 and 0.38 for predicting no change", "work of separation": "an error in a change of 1.04 J/m², against a bar of 0.45 and 0.54 for predicting no change"}}, "known_limit": "Against measurements of liquid metals on crystals with a gap, this method's works of separation did worse than predicting no change. They are those of ideal, clean faces, and can be many times the measured ones, above all on diamond, SiC and nitrides. Our DFT code often warns that a k-mesh, which is shifted off Γ, lacks the crystal's symmetry. For 107 bulk crystals with that warning, the HSE06 gaps were within 0.1 eV of VASP's. Its effect on the slabs is untested.", "warnings": ["Nothing tests how far the two crystals would react in time, or whether this interface could be grown. Other faces, endings or oxygen contents can give very different values."], "caution": "Some of these results are doubtful; see the notes after them.", "substrate": {"formula": "Bi2Te3", "space_group": "R-3m", "lattice_lengths_A": [4.393, 4.393, 31.582], "face": "(0001)", "cells_in_the_ending": 1, "outer_planes_before_relaxing": "Te, Bi at 1.7 Å", "on_the_relaxed_bare_face": "each element's outermost atom lies at a depth of 0.0 Å for Te and 1.7 Å for Bi", "hse06_gap_eV": 0.08, "r2scan_rvv10_gap_without_spin_orbit_coupling_eV": 0.72, "spin_orbit_coupling_included": true, "bare_ionisation_energy_eV": 5.3, "bare_electron_affinity_eV": 5.21}, "film": {"formula": "PtSe2", "space_group": "P-3m1", "lattice_lengths_A": [3.73, 3.73, 5.346], "face": "(0001)", "cells_in_the_ending": 1, "outer_planes_before_relaxing": "Se, Pt at 1.3 Å, Se at 2.6 Å", "on_the_relaxed_bare_face": "each element's outermost atom lies at a depth of 0.0 Å for Se and 1.3 Å for Pt", "note": "The lattice lengths are the unstrained crystal's, and the bare levels the strained film's.", "bare_work_function_eV": 4.99}, "fit": "4 cells of PtSe₂(0001) on 3 of Bi₂Te₃(0001), with [2-1-10] along [10-10], in 50.1 Å² and 81 atoms; the film is strained by +2.0% and +2.0% in the plane and −2.9% along its normal", "values": {"electron_barrier_eV": null, "hole_barrier_eV": null, "work_of_separation_J_per_m2": 0.27, "shortest_distance_across_A": 3.47, "interface_dipole_eV": null}, "standard_errors": {"electron_barrier_eV": null, "hole_barrier_eV": null, "interface_dipole_eV": null}, "definitions": {"electron_barrier_eV": "The substrate's conduction edge less the Fermi level.", "hole_barrier_eV": "The Fermi level less the substrate's valence edge.", "work_of_separation_J_per_m2": "The energy to part the interface into two relaxed slabs, with the film still strained.", "shortest_distance_across_A": "The shortest distance between an atom of the substrate and one of the film.", "interface_dipole_eV": "How far joining raises the film's levels against the substrate's, from where a common vacuum level puts them.", "standard_errors": "Rough allowances for tied endings, a field in a slab, charge in r²SCAN's bands or a semimetal's gap on the k-mesh. They aren't statistical, and leave out the method's own error."}, "search": ["the learned potential PET-MAD, with D3's dispersion, relaxed 32 placings, and has a work of separation of 0.30 J/m² for this one", "Bi₂Te₃ ends, before relaxing and in one cell of its face, in Te, Bi at 1.7 Å", "PtSe₂ ends, before relaxing and in one cell of its face, in Se, Pt at 1.3 Å, Se at 2.6 Å"], "other_endings": [], "bonding": "shortest distance across 3.47 Å (Se–Te, the film's atom first); contacts within 1.17 times their covalent radii and 0.7 Å of both atoms' shortest: none", "structure": {"cell_A": [[0.0, 7.609, 0.0], [-6.59, -3.805, 0.0], [0.0, 0.0, 60.48]], "symbols": "Te Bi Te Bi Te Te Bi Te Bi Te Te Bi Te Bi Te Te Bi Te Bi Te Te Bi Te Bi Te Te Bi Te Bi Te Te Bi Te Bi Te Te Bi Te Bi Te Te Bi Te Bi Te Se Pt Se Se Pt Se Se Pt Se Se Pt Se Se Pt Se Se Pt Se Se Pt Se Se Pt Se Se Pt Se Se Pt Se Se Pt Se Se Pt Se", "substrate_atoms": 45, "positions_from_the_learned_potential_A": [[-4.39, 0.0, 7.9], [-2.19, 1.27, 9.61], [-4.39, 2.54, 11.68], [-4.39, 0.0, 13.71], [-2.2, 1.27, 15.43], [-4.39, 2.54, 18.44], [-2.2, 3.8, 20.16], [-2.2, 1.27, 22.2], [-4.39, 2.54, 24.24], [-2.2, 3.8, 25.96], [-2.2, 1.27, 28.97], [-4.39, 2.54, 30.69], [-4.4, 0.02, 32.73], [-2.21, 1.26, 34.79], [-4.41, 2.58, 36.49], [-6.58, -3.8, 7.9], [-4.39, -2.53, 9.61], [-6.59, -1.26, 11.68], [-6.59, -3.8, 13.71], [-4.39, -2.54, 15.43], [-6.59, -1.27, 18.44], [-4.39, -0.0, 20.16], [-4.39, -2.54, 22.2], [-6.59, -1.27, 24.24], [-4.39, -0.0, 25.96], [-4.39, -2.54, 28.97], [-0.0, 2.54, 30.69], [-0.02, 7.6, 32.74], [-4.39, 5.06, 34.74], [-6.55, -1.32, 36.47], [-2.19, 3.81, 7.9], [-6.58, 1.27, 9.61], [-2.19, -1.26, 11.68], [-2.2, 3.8, 13.71], [-0.0, 5.07, 15.43], [-2.2, -1.27, 18.44], [-0.0, -0.0, 20.16], [-0.0, 5.07, 22.2], [-2.2, -1.27, 24.24], [-0.0, -0.0, 25.96], [-6.59, 1.27, 28.97], [-2.2, -1.27, 30.69], [-2.18, 3.79, 32.73], [-0.01, 5.07, 34.8], [-2.23, -1.28, 36.5], [-2.83, 3.28, 52.58], [-5.03, 3.28, 51.31], [-3.93, 5.18, 50.06], [-2.83, 3.28, 47.4], [-5.03, 3.28, 46.14], [-3.93, 5.18, 44.88], [-2.83, 3.28, 42.24], [-5.03, 3.28, 40.98], [-3.94, 5.18, 39.71], [-2.83, -0.53, 52.58], [-5.03, -0.53, 51.31], [-3.93, 1.37, 50.06], [-2.83, -0.52, 47.4], [-5.03, -0.52, 46.14], [-3.93, 1.38, 44.88], [-2.84, -0.52, 42.24], [-5.03, -0.52, 40.99], [-3.93, 1.36, 39.73], [-6.12, 1.37, 52.58], [-1.73, 5.18, 51.31], [-0.63, 7.08, 50.06], [-6.13, 1.38, 47.4], [-1.74, 5.18, 46.14], [-0.64, 7.09, 44.88], [-6.13, 1.38, 42.24], [-1.74, 5.19, 40.99], [-0.63, 7.09, 39.72], [-6.12, -2.43, 52.58], [-1.73, 1.37, 51.31], [-0.63, 3.28, 50.06], [-6.13, -2.42, 47.4], [-1.74, 1.38, 46.14], [-0.64, 3.28, 44.88], [-6.13, -2.43, 42.24], [-1.73, 1.38, 40.99], [-0.65, 3.3, 39.74]], "relaxed_positions_A": [[-4.39, 0.0, 7.9], [-2.19, 1.27, 9.61], [-4.39, 2.54, 11.68], [-4.39, 0.0, 13.71], [-2.2, 1.27, 15.43], [-4.39, 2.54, 18.44], [-2.2, 3.8, 20.16], [-2.2, 1.27, 22.2], [-4.39, 2.54, 24.24], [-2.2, 3.8, 25.96], [-2.2, 1.27, 28.97], [-4.39, 2.54, 30.69], [-4.4, 0.02, 32.72], [-2.2, 1.26, 34.78], [-4.4, 2.58, 36.47], [-6.58, -3.8, 7.9], [-4.39, -2.53, 9.61], [-6.59, -1.26, 11.68], [-6.59, -3.8, 13.71], [-4.39, -2.54, 15.43], [-6.59, -1.27, 18.44], [-4.39, 0.0, 20.16], [-4.39, -2.54, 22.2], [-6.59, -1.27, 24.24], [-4.39, 0.0, 25.96], [-4.39, -2.54, 28.97], [0.0, 2.54, 30.69], [-0.01, 7.6, 32.73], [-4.39, 5.07, 34.73], [-6.55, -1.31, 36.46], [-2.19, 3.81, 7.9], [-6.58, 1.27, 9.61], [-2.19, -1.26, 11.68], [-2.2, 3.8, 13.71], [0.0, 5.07, 15.43], [-2.2, -1.27, 18.44], [0.0, 0.0, 20.16], [0.0, 5.07, 22.2], [-2.2, -1.27, 24.24], [0.0, 0.0, 25.96], [-6.59, 1.27, 28.97], [-2.2, -1.27, 30.69], [-2.18, 3.79, 32.72], [-0.01, 5.07, 34.78], [-2.22, -1.28, 36.49], [-2.84, 3.27, 52.54], [-5.03, 3.28, 51.28], [-3.94, 5.18, 50.03], [-2.84, 3.28, 47.37], [-5.04, 3.28, 46.11], [-3.94, 5.18, 44.85], [-2.83, 3.28, 42.27], [-5.03, 3.28, 41.01], [-3.94, 5.18, 39.73], [-2.84, -0.53, 52.54], [-5.03, -0.53, 51.28], [-3.94, 1.37, 50.03], [-2.84, -0.52, 47.37], [-5.04, -0.52, 46.11], [-3.94, 1.38, 44.85], [-2.85, -0.51, 42.27], [-5.04, -0.53, 41.02], [-3.93, 1.36, 39.75], [-6.13, 1.37, 52.54], [-1.74, 5.18, 51.28], [-0.64, 7.08, 50.03], [-6.14, 1.38, 47.37], [-1.74, 5.18, 46.11], [-0.65, 7.08, 44.85], [-6.14, 1.38, 42.27], [-1.74, 5.19, 41.02], [-0.63, 7.09, 39.74], [-6.13, -2.43, 52.54], [-1.74, 1.37, 51.28], [-0.64, 3.27, 50.03], [-6.14, -2.43, 47.37], [-1.74, 1.38, 46.11], [-0.65, 3.28, 44.85], [-6.13, -2.44, 42.26], [-1.74, 1.38, 41.01], [-0.66, 3.3, 39.76]], "largest_force_eV_per_A": 0.024}, "notes_on_the_results": {"warnings": ["Spin–orbit coupling may close or invert Bi₂Te₃'s gap, so its edges may be out by a few tenths of an eV.", "PtSe₂ has few states at its Fermi level, which its faces, strain or doping can therefore move, and it's calculated without spin–orbit coupling. On this k-mesh its slab shows a gap of 0.22 eV, within which that level is unsure, and the standard errors allow half of it.", "The calculated cell of PtSe₂ differs in shape from its measured one by over 5%, so the fit and the strains may not be the real crystal's.", "The comparison with measurements had no search of the whole zone, and took every spin–orbit shift from r²SCAN, so it doesn't test how the edges of Bi₂Te₃ are found here."], "why_null": "Values of electron_barrier_eV, hole_barrier_eV and interface_dipole_eV that aren't known to be sound are left out."}, "run_times": ["structure search with the learned potential PET-MAD and D3 (81 atoms): 104 s on 16 vCPUs (AMD EPYC).", "r²SCAN+rVV10 potentials and edges of a bulk crystal in our DFT code (5 atoms): 7 s on 16 vCPUs (AMD EPYC).", "HSE06 band edges of a bulk crystal in our DFT code (5 atoms): 10 s on 16 vCPUs (AMD EPYC).", "r²SCAN+rVV10 relaxation of a slab in our DFT code, 3 runs (36 to 81 atoms): 31 to 226 s each on 16 vCPUs (AMD EPYC).", "r²SCAN+rVV10 single point of a slab in our DFT code, 2 runs (45 to 81 atoms): 82 to 403 s each on 60 vCPUs (AMD EPYC).", "r²SCAN+rVV10 single point of a slab in our DFT code (36 atoms): 147 s on 16 vCPUs (Intel Xeon).", "HSE06 band edges of Bi₂Te₃, at listed points and over the zone, in our DFT code (5 atoms): 14 s on 16 vCPUs (AMD EPYC).", "HSE06 band edges of Bi₂Te₃ over the zone, without and with spin–orbit coupling, each started from r²SCAN, in our DFT code (5 atoms): 174 s on 16 vCPUs (Intel Xeon)."]}